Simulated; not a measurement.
{"formula": "KSnPS4", "space_group": "P2_1/c", "property": "phonon spectrum", "method": {"name": "harmonic phonons by finite displacements in r²SCAN", "program": "The DFT code for the forces and phonopy 4.13 for the interpolation, with our own scripts for the force constants and sums", "known_error": "In our tests of r²SCAN on insulators without moments, the highest optical frequency at Γ, without any longitudinal shift, was typically 1.3% from the measured one (91 crystals) and the entropy at 298 K 1.2% (62), with nine in ten within about 6 and 4%, but one soft polar mode was 30% too low."}, "notes": ["The force constants are from frozen waves at 8 distinct wavevectors, on a superlattice that is at least 13 Å across.", "The LO–TO splitting is from Born charges and ε∞ found by perturbation theory with r²SCAN.", "The optical frequencies at Γ are without the shift of the longitudinal modes.", "The sums over the modes are given whether or not the crystal survives to each temperature, and leave out anharmonicity and thermal expansion.", "An instability between the calculated wavevectors could be missed, as could a weak one to a uniform strain.", "The Debye temperature is that of a Debye spectrum with the same mean frequency, and can lie far from the usual one, which rests on the sound waves.", "The dispersion's lines are in the reciprocal axes of the conventional cell, and run from Γ up to the wave that doubles the primitive cell. A point with * is interpolated, which is least sure for the lowest branches, and can make a real mode imaginary. At ζ = 0 the longitudinal modes have their shift for that direction.", "Wavevectors q are in the reciprocal axes of the conventional cell.", "The values leave out spin–orbit coupling.", "The remaining notes are on the crystal's structure and ground state.", "The gap in r²SCAN is typically 20 to 30% too narrow, by our tests."], "caution": "The crystal's structure or ground state is in some doubt; see the notes after the results.", "structure": {"cell": {"a": 6.928, "b": 12.227, "c": 11.417, "beta": 128.96}, "sites": [["K", "4e", 0.1074, 0.1049, 0.3716], ["Sn", "4e", 0.299, 0.6285, 0.6148], ["P", "4e", 0.3437, 0.1621, 0.1336], ["S", "4e", 0.1293, 0.2354, 0.6458], ["S", "4e", 0.127, 0.0833, 0.9276], ["S", "4e", 0.3886, 0.75, 0.8494], ["S", "4e", 0.4911, 0.5466, 0.1963]], "relaxed_in": "r²SCAN", "starting_structure": "a measured one from the Crystallography Open Database"}, "values": {"has_imaginary_modes": false, "highest_frequency_cm-1": 589, "optical_frequencies_at_gamma_cm-1": [33, 38, 39, 43, 51, 52, 54, 60, 61, 61, 64, 68, 69, 73, 79, 80, 80, 80, 82, 83, 84, 89, 91, 93, 95, 96, 96, 98, 102, 105, 112, 113, 116, 119, 122, 122, 137, 142, 144, 157, 158, 161, 161, 170, 170, 194, 196, 202, 204, 210, 223, 232, 240, 257, 260, 261, 262, 268, 269, 269, 270, 276, 277, 286, 291, 414, 415, 416, 416, 511, 513, 516, 516, 534, 541, 547, 557, 576, 578, 580, 580], "highest_longitudinal_frequency_at_gamma_cm-1": 589, "frequencies_at_zone_boundary_cm-1": {"q = (0, 1/2, 0)": [20, 20, 27, 27, 38, 38, 47, 47, 52, 52, 59, 59, 64, 64, 71, 71, 77, 77, 81, 81, 83, 83, 85, 85, 88, 88, 92, 92, 95, 95, 105, 105, 113, 113, 118, 118, 120, 120, 137, 137, 148, 148, 157, 157, 162, 162, 172, 172, 193, 193, 204, 204, 221, 221, 235, 235, 260, 260, 261, 261, 266, 266, 270, 270, 283, 283, 290, 290, 415, 415, 417, 417, 511, 511, 517, 517, 541, 541, 559, 559, 576, 576, 584, 584], "q = (0, 1/2, 1/2)": [22, 22, 32, 32, 34, 34, 46, 46, 51, 51, 64, 64, 66, 66, 69, 69, 74, 74, 74, 74, 81, 81, 84, 84, 92, 92, 94, 94, 99, 99, 104, 104, 111, 111, 117, 117, 126, 126, 129, 129, 144, 144, 161, 161, 165, 165, 170, 170, 199, 199, 199, 199, 218, 218, 235, 235, 260, 260, 262, 262, 266, 266, 269, 269, 284, 284, 286, 286, 415, 415, 416, 416, 511, 511, 517, 517, 549, 549, 549, 549, 576, 576, 581, 581], "q = (0, 0, 1/2)": [26, 26, 32, 32, 36, 36, 45, 45, 47, 47, 61, 61, 65, 65, 70, 70, 74, 74, 79, 79, 82, 82, 87, 87, 89, 89, 93, 93, 97, 97, 107, 107, 113, 113, 118, 118, 122, 122, 135, 135, 142, 142, 162, 162, 166, 166, 168, 168, 199, 199, 200, 200, 215, 215, 238, 238, 259, 259, 262, 262, 267, 267, 271, 271, 276, 276, 290, 290, 414, 414, 416, 416, 511, 511, 521, 521, 539, 539, 554, 554, 577, 577, 581, 581], "q = (1/2, 1/2, 1/2)": [28, 28, 39, 39, 42, 42, 48, 48, 53, 53, 57, 57, 58, 58, 69, 69, 70, 70, 77, 77, 80, 80, 80, 80, 92, 92, 94, 94, 104, 104, 110, 110, 112, 112, 116, 116, 132, 132, 135, 135, 143, 143, 156, 156, 164, 164, 164, 164, 201, 201, 203, 203, 218, 218, 230, 230, 259, 259, 260, 260, 268, 268, 273, 273, 282, 282, 283, 283, 414, 414, 415, 415, 513, 513, 514, 514, 539, 539, 549, 549, 582, 582, 585, 585], "q = (1/2, 0, 0)": [29, 29, 31, 37, 39, 41, 46, 50, 52, 54, 57, 58, 60, 62, 63, 65, 68, 71, 74, 74, 78, 79, 81, 90, 96, 97, 97, 99, 103, 103, 109, 111, 112, 114, 115, 125, 125, 129, 129, 130, 139, 140, 154, 154, 156, 167, 167, 172, 195, 200, 205, 208, 212, 223, 226, 235, 258, 259, 260, 261, 267, 268, 271, 273, 274, 277, 288, 288, 413, 414, 414, 415, 512, 512, 514, 516, 535, 536, 546, 553, 580, 582, 582, 586], "q = (1/2, 1/2, 0)": [32, 32, 40, 40, 42, 42, 49, 49, 52, 52, 55, 55, 59, 59, 62, 62, 71, 71, 74, 74, 79, 79, 89, 89, 96, 96, 100, 100, 102, 102, 111, 111, 114, 114, 121, 121, 124, 124, 130, 130, 140, 140, 156, 156, 162, 162, 168, 168, 195, 195, 208, 208, 218, 218, 230, 230, 258, 258, 260, 260, 268, 268, 271, 271, 280, 280, 285, 285, 414, 414, 415, 415, 512, 512, 515, 515, 540, 540, 547, 547, 580, 580, 585, 585], "q = (1/2, 0, 1/2)": [33, 33, 36, 36, 44, 44, 47, 47, 51, 51, 52, 52, 59, 59, 66, 66, 71, 71, 74, 74, 82, 82, 89, 89, 90, 90, 100, 100, 103, 103, 109, 109, 112, 112, 120, 120, 125, 125, 138, 138, 141, 141, 151, 151, 165, 165, 167, 167, 202, 202, 203, 203, 216, 216, 232, 232, 259, 259, 261, 261, 270, 270, 271, 271, 277, 277, 286, 286, 414, 414, 414, 414, 513, 513, 515, 515, 534, 534, 552, 552, 581, 581, 586, 586]}, "dispersion_cm-1": {"(ζ, 0, 0)": {"ζ = 0": [0, 0, 0, 33, 38, 39, 43, 51, 52, 55, 60, 61, 63, 66, 68, 69, 75, 79, 80, 80, 82, 83, 84, 89, 91, 91, 93, 95, 95, 96, 102, 105, 108, 112, 113, 116, 121, 122, 136, 141, 144, 146, 158, 161, 161, 167, 170, 170, 194, 200, 202, 204, 210, 223, 233, 240, 257, 260, 261, 262, 269, 269, 270, 276, 277, 277, 287, 291, 414, 415, 416, 416, 511, 513, 516, 524, 534, 541, 554, 557, 576, 579, 580, 586], "ζ = 1/4*": [23, 25, 33, 38, 41, 42, 45, 47, 47, 53, 53, 58, 62, 65, 65, 69, 71, 73, 76, 81, 81, 83, 84, 85, 87, 95, 100, 100, 101, 102, 103, 106, 114, 117, 118, 122, 123, 124, 132, 137, 139, 141, 156, 159, 164, 166, 167, 169, 200, 201, 201, 205, 215, 216, 235, 235, 259, 260, 260, 263, 267, 269, 271, 273, 275, 278, 287, 288, 414, 414, 415, 415, 510, 513, 516, 520, 535, 537, 552, 556, 578, 580, 581, 586], "ζ = 1/2": [29, 29, 31, 37, 39, 41, 46, 50, 52, 54, 57, 58, 60, 62, 63, 65, 68, 71, 74, 74, 78, 79, 81, 90, 96, 97, 97, 99, 103, 103, 109, 111, 112, 114, 115, 125, 125, 129, 129, 130, 139, 140, 154, 154, 156, 167, 167, 172, 195, 200, 205, 208, 212, 223, 226, 235, 258, 259, 260, 261, 267, 268, 271, 273, 274, 277, 288, 288, 413, 414, 414, 415, 512, 512, 514, 516, 535, 536, 546, 553, 580, 582, 582, 586]}, "(0, ζ, 0)": {"ζ = 0": [0, 0, 0, 33, 39, 43, 46, 52, 52, 54, 60, 61, 63, 64, 68, 69, 73, 79, 80, 80, 82, 83, 83, 84, 89, 91, 94, 95, 96, 97, 101, 105, 112, 113, 116, 119, 121, 122, 135, 137, 142, 153, 157, 158, 161, 161, 170, 178, 194, 196, 202, 204, 210, 223, 232, 240, 259, 260, 261, 262, 268, 269, 270, 270, 276, 286, 289, 291, 414, 416, 416, 416, 511, 515, 516, 516, 534, 547, 557, 561, 576, 578, 579, 587], "ζ = 1/4*": [10, 15, 20, 31, 35, 42, 46, 52, 52, 55, 58, 59, 64, 66, 69, 71, 72, 78, 80, 81, 81, 83, 84, 85, 87, 91, 93, 94, 95, 95, 102, 106, 112, 113, 116, 119, 120, 120, 136, 138, 144, 152, 156, 157, 162, 162, 170, 176, 193, 194, 203, 204, 215, 223, 233, 238, 259, 260, 261, 262, 267, 268, 270, 270, 279, 285, 289, 291, 414, 415, 417, 417, 511, 513, 517, 517, 536, 545, 557, 560, 576, 576, 582, 586], "ζ = 1/2": [20, 20, 27, 27, 38, 38, 47, 47, 52, 52, 59, 59, 64, 64, 71, 71, 77, 77, 81, 81, 83, 83, 85, 85, 88, 88, 92, 92, 95, 95, 105, 105, 113, 113, 118, 118, 120, 120, 137, 137, 148, 148, 157, 157, 162, 162, 172, 172, 193, 193, 204, 204, 221, 221, 235, 235, 260, 260, 261, 261, 266, 266, 270, 270, 283, 283, 290, 290, 415, 415, 417, 417, 511, 511, 517, 517, 541, 541, 559, 559, 576, 576, 584, 584]}, "(0, 0, ζ)": {"ζ = 0": [0, 0, 0, 33, 38, 39, 43, 51, 52, 56, 60, 61, 63, 66, 68, 69, 75, 79, 80, 80, 82, 83, 84, 86, 89, 91, 93, 95, 95, 96, 102, 105, 112, 113, 116, 118, 121, 122, 134, 141, 144, 144, 158, 161, 161, 170, 170, 170, 194, 198, 202, 204, 210, 223, 234, 240, 257, 260, 261, 262, 269, 269, 270, 271, 276, 277, 288, 291, 414, 415, 416, 416, 511, 513, 516, 530, 534, 541, 548, 557, 576, 578, 579, 580], "ζ = 1/4*": [17, 20, 24, 29, 33, 39, 44, 48, 52, 54, 58, 61, 64, 67, 67, 73, 74, 74, 80, 80, 81, 82, 85, 87, 88, 91, 94, 94, 96, 97, 103, 109, 110, 113, 114, 119, 119, 128, 132, 139, 140, 144, 161, 161, 162, 169, 169, 170, 196, 198, 201, 203, 211, 220, 236, 239, 258, 260, 261, 262, 268, 268, 270, 272, 276, 277, 289, 291, 414, 415, 416, 416, 510, 513, 516, 527, 536, 540, 550, 556, 576, 578, 579, 581], "ζ = 1/2": [26, 26, 32, 32, 36, 36, 45, 45, 47, 47, 61, 61, 65, 65, 70, 70, 74, 74, 79, 79, 82, 82, 87, 87, 89, 89, 93, 93, 97, 97, 107, 107, 113, 113, 118, 118, 122, 122, 135, 135, 142, 142, 162, 162, 166, 166, 168, 168, 199, 199, 200, 200, 215, 215, 238, 238, 259, 259, 262, 262, 267, 267, 271, 271, 276, 276, 290, 290, 414, 414, 416, 416, 511, 511, 521, 521, 539, 539, 554, 554, 577, 577, 581, 581]}}, "density_of_states": {"bin_width_cm-1": 40, "percent_of_modes": [6, 19, 18, 10, 7, 7, 11, 3, 0, 0, 5, 0, 5, 5, 5]}, "mean_frequency_cm-1": 210, "mean_frequency_by_element_cm-1": {"K": 85, "Sn": 84, "P": 403, "S": 224}, "debye_temperature_of_the_mean_frequency_K": 402, "widest_gap_cm-1": 122, "branch_groups": [{"branches": 48, "range_cm-1": [0, 178], "kinetic_energy_percent": {"S": 46, "K": 25, "Sn": 24}}, {"branches": 8, "range_cm-1": [193, 240], "kinetic_energy_percent": {"S": 91}}, {"branches": 12, "range_cm-1": [257, 291], "kinetic_energy_percent": {"S": 87, "P": 11}}, {"branches": 4, "range_cm-1": [413, 417], "kinetic_energy_percent": {"S": 98}}, {"branches": 8, "range_cm-1": [510, 561], "kinetic_energy_percent": {"P": 63, "S": 37}}, {"branches": 4, "range_cm-1": [575, 589], "kinetic_energy_percent": {"P": 61, "S": 39}}], "zero_point_energy_meV_per_atom": 39.0, "vibrational_free_energy_meV_per_atom": {"50 K": 38, "100 K": 33, "200 K": 12, "298 K": -19, "600 K": -155, "1000 K": -393}, "vibrational_entropy_J_per_K_mol_atoms": {"50 K": 5.9, "100 K": 13.9, "200 K": 26.0, "298 K": 34.4, "600 K": 50.7, "1000 K": 63.2}, "isochoric_heat_capacity_J_per_K_mol_atoms": {"50 K": 8.6, "100 K": 14.6, "200 K": 20.0, "298 K": 22.2, "600 K": 24.1, "1000 K": 24.6}, "isochoric_specific_heat_at_298_K_J_per_g_K": 0.489, "mean_on_site_force_constant_N_per_m": {"K": 19, "Sn": 70, "P": 365, "S": 134}, "rms_displacement_along_one_axis_at_298_K_Å": {"K": 0.216, "Sn": 0.151, "P": 0.136, "S": 0.165}, "rms_displacement_along_one_axis_at_0_K_Å": {"K": 0.078, "Sn": 0.048, "P": 0.052, "S": 0.064}, "rms_displacement_by_axis_at_298_K_Å": {"K": {"a": 0.219, "b": 0.238, "c": 0.19}, "Sn": {"a": 0.158, "b": 0.143, "c": 0.161}, "P": {"a": 0.139, "b": 0.127, "c": 0.15}, "S": {"a": 0.169, "b": 0.159, "c": 0.172}}}, "ground_state": {"method": "r²SCAN", "program": "dft", "energy_above_hull_meV_per_atom": 0, "magnetic_order": "none"}, "notes_on_the_results": {"notes": ["The zone's boundary is listed only where a wave doubles the cell. The softest mode there has 44% of its kinetic energy on S, 35% on Sn and 11% on K, and moves the atoms mostly along c.", "The remaining notes are on the crystal's structure and ground state.", "Its volume ends 8% larger than in the measured structure from which it began, which is beyond the usual error."]}, "run_times": {"this_property": ["r²SCAN single point, 191 runs: from 11 s (28 atoms, 32 k-points) to 1.8 min (56 atoms, 16 k-points) on 16 vCPUs, summing to 95 min.", "r²SCAN DFPT permittivity and Born charges with their ground state (28 atoms, 24 k-points, further k-points of its own for the field's response): 5 s on one H100 GPU.", "phonopy, phonon spectrum and thermal properties from given force constants (28 atoms): 6 s on 4 vCPUs (AMD EPYC).", "phonopy, phonon density of states from given force constants (28 atoms): 3 s on 4 vCPUs (AMD EPYC).", "phonopy, phonon dispersion from given force constants (28 atoms): 2 s on 4 vCPUs (AMD EPYC).", "Together these used 25 vCPU-hours and 5 s of an H100."]}}